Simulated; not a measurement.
{"material": "amorphous SiO₂/largely crystalline HfO₂ with an oxide layer of 75% Nb and 25% La", "family": "dipole layers between amorphous silica and largely crystalline hafnia", "design": {"dopant": "Nb", "codopant": "La", "share": 25}, "added_cations_1e14_per_cm2": {"La": 1.81, "Nb": 5.44}, "method": "Learned potentials made this structure. NEP89 quenched the two films, and PET-MAD relaxed them, and then, with every mass set to 25 u, melted the middle of the stack at 5000 K, held it at 3200 K for 4.5 ps, cooled it to 1400 K in 9 ps and then to 100 K, and relaxed it. r²SCAN at 500 eV (PAW, Γ point, dipole correction) then relaxed it for up to 12 steps, towards 0.12 eV/Å. Atoms tagged 0 stayed where the potentials put them, and those tagged 2 moved as one body. The undoped stacks' and crystalline oxides' values were calculated beforehand in the DFT code, with the same PAW files. A threshold shift is the vacuum step of a blank, which is the same stack with a layer of HfO₂, less this stack's.", "check_against_measurements": "This method missed its check: for six elements, differences between mean shifts were 0.32 V off, where 0.25 was allowed and predicting no change gives 0.44. That supports a large change's direction, and not its size. The other quantities are unchecked. No measured shift was compared for Nb.", "limits": "There is no silicon channel, gate metal or fixed charge, and the layer was put at the interface by hand. The potentials have no explicit long-range electrostatics. PET-MAD's energies favour large dipoles more than r²SCAN's do, so it probably exaggerates differences between layers. The slab's free faces can set its gap. The melt's height is fixed by an assumed volume for each oxide, which the added thickness mostly repeats.", "note": "This is one small glass. Its step scatters from glass to glass by 0.6 to 1.2 V, depending on the layer, so only the mean of many is a prediction. A state's shares are as the DFT code divides it among the atoms, and another division would give other shares.", "zero_of_the_shifts": "The blank only adds HfO₂ to HfO₂, which should shift nothing, yet its vacuum step lies 0.26 ± 0.05 V from that of the stack with no layer, for an unknown cause. So the zero of these shifts is unsure by about that much, and those from the blank were mostly more negative than the measured ones. This layer's mean shift is negative from the blank and positive from the stack with no layer, so the calculation doesn't show which way it moves a threshold.", "threshold_shift_of_all_cells_V": {"mean": -0.256, "standard_error": 0.071, "cells": 127, "mean_from_the_stack_with_no_layer": 0.009}, "r2SCAN": {"vacuum_step_hafnia_less_silica_eV": -1.988, "slab_gap_eV": 2.592, "highest_filled_state_shares": {"Si": 0.03, "O": 0.94, "Hf": 0.0, "Nb": 0.0, "La": 0.02}, "lowest_empty_state_shares": {"Si": 0.0, "O": 0.3, "Hf": 0.02, "Nb": 0.68, "La": 0.01}, "threshold_shift_V": 0.362, "largest_force_left_eV_per_angstrom": 0.07, "dopants": {"La": {"effective_coordination_number": 4.0, "oxygen_bond_angstrom": 2.33, "share_of_its_oxygens_on_Si": 0.5, "share_of_its_oxygens_on_Hf": 0.2}, "Nb": {"effective_coordination_number": 5.2, "oxygen_bond_angstrom": 1.956, "share_of_its_oxygens_on_Si": 0.16, "share_of_its_oxygens_on_Hf": 0.64}}, "Si_O_Si_bridges": 44, "oxygens_on_one_Si": 8, "O_O_bonds": 0}, "structure_from_the_learned_potentials": {"cell_angstrom": [10.5, 10.5, 30.0], "elements": "Si Si O O Si O O Si O Si Si Si O O O O Si Si O O O O Si O O O O O Si O Si O O O O O Si O Si O Si O O O O O O O O O Si O Si Si Si Si O Si O O O O O Si Si O O O O O O Si O O O O O O Hf O O O O O Hf O O Hf O Hf O O Hf O O O Hf Hf O Hf Hf O O Hf O O O O Hf Hf O Hf Hf Hf O O O O Hf O O O O O O O Hf O Hf Hf O O Hf O O O O Hf Hf Hf O Hf O O O O Nb O O Nb O O O O La Nb O O O O Nb O O Nb O Nb O O O La", "tags": "10011110111001011101001010100101101010011100011111101000111000010011101011221221211222222111112112122221121222212121111222111111212221212121112211111111111111111111111111", "positions_angstrom": [[5.666, 2.949, 12.95], [10.06, 7.42, 6.425], [2.42, 7.739, 7.564], [3.671, 8.092, 9.869], [8.219, 2.525, 11.427], [0.564, 3.395, 9.567], [6.198, 5.801, 10.072], [6.4, 3.985, 6.972], [5.872, 0.062, 11.038], [2.778, 1.875, 12.029], [5.55, 2.931, 16.15], [7.18, 6.887, 6.119], [9.618, 8.591, 7.477], [4.36, 2.158, 12.372], [2.889, 2.609, 8.488], [0.83, 9.726, 10.297], [0.53, 3.661, 11.164], [7.531, 4.991, 9.602], [6.654, 5.325, 6.029], [0.378, 5.261, 11.299], [2.307, 5.9, 5.768], [6.117, 7.909, 5.388], [5.04, 5.228, 11.062], [0.992, 3.598, 6.962], [4.166, 4.231, 10.124], [8.722, 7.001, 5.559], [9.922, 7.772, 11.172], [6.251, 1.048, 8.536], [8.091, 9.01, 7.842], [7.671, 3.778, 10.625], [3.432, 8.661, 8.414], [2.54, 1.078, 10.619], [5.413, 10.339, 13.926], [0.709, 1.144, 8.409], [7.381, 9.54, 15.291], [4.889, 4.062, 7.541], [9.555, 6.182, 11.125], [2.571, 5.163, 8.242], [4.986, 8.916, 6.013], [1.934, 7.858, 11.854], [1.712, 0.288, 9.449], [9.787, 8.059, 16.046], [0.806, 8.001, 5.521], [0.138, 6.085, 7.186], [6.625, 2.439, 6.39], [6.832, 8.633, 12.488], [8.152, 1.232, 10.461], [8.605, 5.974, 12.374], [9.771, 2.822, 11.825], [8.84, 5.923, 9.687], [3.479, 7.812, 11.431], [2.778, 10.134, 8.406], [0.62, 8.776, 11.595], [1.266, 2.675, 8.297], [3.678, 4.028, 8.608], [6.469, 0.862, 6.911], [4.132, 6.382, 11.712], [5.64, 9.662, 12.396], [5.604, 4.426, 12.33], [7.447, 4.266, 8.171], [7.717, 10.283, 6.854], [4.834, 8.659, 7.62], [3.55, 8.438, 5.327], [6.958, 0.326, 9.85], [1.484, 5.181, 7.016], [7.299, 7.582, 7.604], [1.916, 3.252, 11.886], [7.713, 9.477, 9.339], [7.126, 2.278, 12.622], [5.354, 0.035, 5.986], [4.168, 8.989, 12.279], [2.321, 7.546, 5.949], [5.316, 1.123, 20.856], [1.964, 6.505, 16.34], [3.729, 4.368, 24.622], [6.175, 7.862, 24.67], [8.113, 0.983, 21.019], [6.494, 6.11, 22.858], [7.611, 0.862, 23.138], [9.899, 0.052, 16.278], [3.774, 6.107, 22.662], [10.417, 2.819, 18.979], [7.307, 5.952, 14.64], [9.028, 9.61, 22.661], [7.612, 4.361, 23.144], [8.982, 7.862, 24.619], [3.728, 0.863, 24.613], [2.363, 7.859, 23.14], [6.17, 0.858, 24.663], [1.283, 4.367, 19.471], [7.724, 2.715, 19.053], [5.66, 3.091, 14.566], [8.747, 9.596, 20.455], [5.042, 4.559, 20.61], [8.976, 0.864, 24.614], [2.165, 1.051, 13.263], [1.481, 9.274, 19.891], [10.276, 6.11, 24.247], [7.67, 5.987, 19.016], [2.363, 4.361, 23.144], [5.028, 9.608, 24.241], [6.493, 2.612, 22.856], [1.248, 9.611, 22.86], [6.549, 4.305, 19.3], [2.561, 7.898, 21.068], [6.174, 4.357, 24.673], [7.225, 7.408, 16.895], [9.022, 2.615, 22.662], [5.025, 6.109, 24.249], [2.36, 0.862, 23.142], [3.773, 2.618, 22.663], [9.283, 6.32, 20.49], [7.614, 7.86, 23.143], [3.996, 2.64, 20.494], [1.244, 6.11, 22.852], [9.473, 5.438, 16.416], [5.22, 7.737, 20.606], [7.824, 7.741, 20.983], [9.073, 2.781, 20.57], [8.98, 4.368, 24.619], [3.776, 9.608, 22.657], [1.243, 2.611, 22.852], [10.421, 0.132, 19.908], [4.283, 8.387, 16.2], [2.561, 4.348, 21.044], [2.653, 5.89, 18.931], [0.008, 1.056, 17.976], [6.095, 1.426, 16.595], [10.275, 9.61, 24.249], [3.862, 6.264, 20.557], [0.925, 7.858, 24.669], [0.919, 0.862, 24.671], [5.025, 2.611, 24.248], [8.638, 8.48, 18.625], [0.923, 4.358, 24.67], [7.79, 4.337, 20.992], [3.732, 7.861, 24.612], [4.484, 9.787, 20.641], [10.274, 2.611, 24.246], [6.625, 7.822, 18.98], [2.683, 0.421, 20.882], [6.423, 1.009, 18.811], [6.499, 9.609, 22.85], [9.022, 6.112, 22.661], [3.506, 8.744, 18.943], [1.277, 8.119, 18.122], [3.073, 1.547, 17.474], [3.638, 0.379, 15.936], [3.997, 3.008, 16.581], [3.342, 7.44, 17.628], [8.424, 0.448, 18.183], [0.158, 9.365, 13.033], [2.578, 2.777, 18.998], [10.338, 4.515, 20.876], [1.406, 10.367, 14.811], [0.291, 6.812, 17.076], [6.576, 9.711, 19.914], [6.448, 4.149, 16.912], [5.27, 2.792, 18.9], [1.385, 1.852, 16.598], [8.411, 9.411, 16.844], [10.481, 5.878, 18.767], [1.754, 0.113, 18.246], [7.608, 5.693, 16.325], [4.315, 0.541, 18.614], [5.367, 10.02, 15.793], [4.964, 6.616, 18.304], [10.355, 8.084, 20.585], [6.346, 9.602, 17.526], [8.551, 7.858, 13.534]]}, "structure_after_r2SCAN": {"cell_angstrom": [10.5, 10.5, 30.0], "elements": "Si Si O O Si O O Si O Si Si Si O O O O Si Si O O O O Si O O O O O Si O Si O O O O O Si O Si O Si O O O O O O O O O Si O Si Si Si Si O Si O O O O O Si Si O O O O O O Si O O O O O O Hf O O O O O Hf O O Hf O Hf O O Hf O O O Hf Hf O Hf Hf O O Hf O O O O Hf Hf O Hf Hf Hf O O O O Hf O O O O O O O Hf O Hf Hf O O Hf O O O O Hf Hf Hf O Hf O O O O Nb O O Nb O O O O La Nb O O O O Nb O O Nb O Nb O O O La", "tags": "10011110111001011101001010100101101010011100011111101000111000010011101011221221211222222111112112122221121222212121111222111111212221212121112211111111111111111111111111", "positions_angstrom": [[5.668, 2.948, 12.921], [10.06, 7.42, 6.425], [2.42, 7.739, 7.564], [3.657, 8.067, 9.859], [8.226, 2.509, 11.427], [0.564, 3.386, 9.573], [6.211, 5.799, 10.082], [6.4, 3.985, 6.972], [5.846, 0.076, 11.01], [2.797, 1.864, 11.999], [5.524, 2.942, 16.109], [7.18, 6.887, 6.119], [9.618, 8.591, 7.477], [4.377, 2.154, 12.323], [2.889, 2.609, 8.488], [0.822, 9.726, 10.288], [0.539, 3.64, 11.168], [7.533, 4.976, 9.605], [6.654, 5.325, 6.029], [0.393, 5.24, 11.308], [2.307, 5.9, 5.768], [6.117, 7.909, 5.388], [5.038, 5.233, 11.056], [0.992, 3.598, 6.962], [4.163, 4.237, 10.121], [8.722, 7.001, 5.559], [9.926, 7.742, 11.144], [6.251, 1.048, 8.536], [8.091, 9.01, 7.842], [7.672, 3.75, 10.615], [3.432, 8.661, 8.414], [2.547, 1.074, 10.596], [5.408, 10.363, 13.867], [0.709, 1.144, 8.409], [7.362, 9.538, 15.214], [4.889, 4.062, 7.541], [9.57, 6.15, 11.116], [2.571, 5.163, 8.242], [4.986, 8.916, 6.013], [1.92, 7.855, 11.855], [1.708, 0.286, 9.438], [9.804, 8.113, 15.968], [0.806, 8.001, 5.521], [0.138, 6.085, 7.186], [6.625, 2.439, 6.39], [6.805, 8.629, 12.427], [8.156, 1.205, 10.478], [8.623, 5.941, 12.368], [9.778, 2.804, 11.833], [8.857, 5.885, 9.684], [3.463, 7.802, 11.421], [2.778, 10.134, 8.406], [0.606, 8.763, 11.568], [1.266, 2.675, 8.297], [3.678, 4.028, 8.608], [6.469, 0.862, 6.911], [4.122, 6.378, 11.718], [5.62, 9.666, 12.353], [5.611, 4.43, 12.316], [7.447, 4.266, 8.171], [7.717, 10.283, 6.854], [4.834, 8.659, 7.62], [3.55, 8.438, 5.327], [6.955, 0.323, 9.842], [1.484, 5.181, 7.016], [7.299, 7.582, 7.604], [1.925, 3.237, 11.887], [7.706, 9.47, 9.339], [7.135, 2.278, 12.626], [5.354, 0.035, 5.986], [4.154, 8.986, 12.252], [2.321, 7.546, 5.949], [5.321, 1.132, 20.773], [1.97, 6.484, 16.229], [3.755, 4.369, 24.522], [6.2, 7.863, 24.569], [8.133, 0.989, 20.925], [6.52, 6.111, 22.757], [7.637, 0.864, 23.037], [9.851, 0.112, 16.174], [3.799, 6.108, 22.561], [10.426, 2.807, 18.91], [7.185, 5.938, 14.566], [9.054, 9.611, 22.56], [7.637, 4.362, 23.043], [9.008, 7.864, 24.518], [3.754, 0.864, 24.512], [2.388, 7.86, 23.039], [6.195, 0.859, 24.562], [1.292, 4.361, 19.377], [7.731, 2.726, 18.965], [5.633, 3.096, 14.53], [8.752, 9.602, 20.348], [5.052, 4.583, 20.523], [9.001, 0.866, 24.514], [2.206, 1.009, 13.217], [1.491, 9.253, 19.775], [10.302, 6.111, 24.146], [7.673, 5.991, 18.905], [2.388, 4.363, 23.043], [5.053, 9.609, 24.141], [6.519, 2.614, 22.755], [1.274, 9.612, 22.759], [6.549, 4.317, 19.208], [2.559, 7.878, 20.971], [6.199, 4.358, 24.573], [7.224, 7.42, 16.8], [9.047, 2.617, 22.561], [5.05, 6.11, 24.149], [2.385, 0.863, 23.041], [3.798, 2.619, 22.562], [9.292, 6.319, 20.372], [7.64, 7.861, 23.042], [4.016, 2.671, 20.399], [1.269, 6.111, 22.752], [9.448, 5.491, 16.241], [5.23, 7.754, 20.52], [7.84, 7.741, 20.881], [9.076, 2.795, 20.47], [9.006, 4.369, 24.519], [3.801, 9.609, 22.556], [1.268, 2.612, 22.752], [10.433, 0.105, 19.788], [4.287, 8.4, 16.128], [2.571, 4.356, 20.946], [2.653, 5.873, 18.827], [0.0, 1.063, 17.885], [6.083, 1.439, 16.542], [10.3, 9.611, 24.148], [3.869, 6.285, 20.441], [0.95, 7.859, 24.569], [0.944, 0.863, 24.57], [5.05, 2.612, 24.148], [8.63, 8.479, 18.524], [0.948, 4.359, 24.569], [7.805, 4.352, 20.896], [3.757, 7.862, 24.511], [4.494, 9.798, 20.54], [10.299, 2.612, 24.146], [6.618, 7.824, 18.889], [2.67, 0.384, 20.784], [6.429, 1.02, 18.737], [6.524, 9.61, 22.749], [9.047, 6.114, 22.56], [3.502, 8.718, 18.855], [1.29, 8.093, 17.998], [3.058, 1.533, 17.394], [3.631, 0.398, 15.858], [3.977, 3.027, 16.549], [3.327, 7.417, 17.522], [8.419, 0.438, 18.127], [0.109, 9.362, 12.991], [2.58, 2.764, 18.938], [10.355, 4.526, 20.777], [1.337, 10.371, 14.756], [0.287, 6.798, 16.943], [6.587, 9.717, 19.823], [6.432, 4.15, 16.857], [5.277, 2.8, 18.826], [1.364, 1.89, 16.546], [8.398, 9.427, 16.765], [10.472, 5.863, 18.635], [1.748, 0.087, 18.109], [7.569, 5.695, 16.231], [4.307, 0.54, 18.555], [5.351, 10.033, 15.73], [4.954, 6.604, 18.228], [10.367, 8.067, 20.46], [6.338, 9.613, 17.45], [8.523, 7.852, 13.472]]}, "run_times": ["melt and quench of 2 cells with the learned potential PET-MAD, 64 runs (170 atoms): 2,543 to 5,488 s each on 4 vCPUs (AMD EPYC, Intel Xeon).", "r²SCAN relaxation, 128 runs (170 atoms): 110 to 845 s each on 16 vCPUs (AMD EPYC, Intel Xeon).", "HSE06 single point, 4 runs (170 atoms): 463 to 545 s each on 16 vCPUs (AMD EPYC)."]}